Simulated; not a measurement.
{"formula": "PtNb8S20", "space_group": "C2/m", "property": "band gap", "method": {"name": "HSE06, without phonons or spin–orbit coupling", "program": "dft", "known_error": "In our tests HSE06 left no gap in two magnets that are measured to have one of about 1 eV or more."}, "notes": ["The calculation keeps the crystal's symmetry, so it could miss a gap that needs orbitals or charges to order, or atoms to pair.", "Spin–orbit coupling, which is left out, can open a gap in a partly filled 4d or 5d shell.", "An atomic sphere holds only a third to three quarters of a 4d or 5d ion's spin."], "caution": "The crystal's structure or ground state is in some doubt; see the notes after the results.", "values": {"band_gap_eV": 0.0, "sizes_of_the_largest_moments_within_atomic_spheres_μB": {"Nb": 0.35}}, "structure": {"cell": {"a": 19.456, "b": 3.333, "c": 18.596, "beta": 107.38}, "sites": [["Pt", "2a", 0, 0, 0], ["Nb", "4i", 0.1726, 0, 0.8101], ["Nb", "4i", 0.2267, 0, 0.2789], ["Nb", "4i", 0.3468, 0, 0.558], ["Nb", "4i", 0.4207, 0, 0.0937], ["S", "4i", 0.0189, 0, 0.1306], ["S", "4i", 0.0528, 0, 0.3939], ["S", "4i", 0.0959, 0, 0.5092], ["S", "4i", 0.1212, 0, 0.0081], ["S", "4i", 0.1734, 0, 0.6772], ["S", "4i", 0.245, 0, 0.4281], ["S", "4i", 0.3028, 0, 0.825], ["S", "4i", 0.2929, 0, 0.0874], ["S", "4i", 0.3614, 0, 0.6988], ["S", "4i", 0.427, 0, 0.2294]], "relaxed_in": "r²SCAN+rVV10", "starting_structure": "a guess, made by putting other elements into another crystal's structure, and relaxing or resizing it with learned potentials"}, "ground_state": {"method": "r²SCAN+rVV10", "program": "dft", "energy_above_hull_meV_per_atom": 0, "band_gap_eV": 0.0, "band_gap_with_spin_orbit_eV": 0.0, "magnetic_order": "antiferromagnetic", "kind_of_order_is_decided_in_this_method": false}, "notes_on_the_results": {"notes": ["The remaining notes are on the crystal's structure and ground state.", "The magnetic order is undecided, since the lowest states are too close to rank with confidence. DFT often gives a metal weak moments that the real one lacks, so this one's may not be real."]}, "run_times": {"this_property": ["HSE06 single point with band energies, 2 runs (58 atoms, 5 k-points, bands at 9 k-points, spin-polarised): 37 to 47 min each on 32 vCPUs (AMD EPYC).", "PBEsol+U single point, 2 runs (58 atoms, 5 k-points, spin-polarised): 42 to 43 s each on 4 vCPUs (AMD EPYC).", "PBEsol+U search for the lowest filling of the orbitals (58 atoms, 5 k-points, spin-polarised, light settings): 2.8 min on 4 vCPUs (AMD EPYC).", "Together these used 45 vCPU-hours."]}}